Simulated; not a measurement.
{"material": "amorphous Sc₂Si₂O₇ on 4H-SiC", "family": "amorphous insulators on GaN and silicon carbide", "design": {"channel": "4H-SiC", "host": "Si", "guest": "Sc", "share": 0.5, "nitrogen": 0}, "what": "band alignment of amorphous Sc₂Si₂O₇ on 4H-SiC(0001)", "method": "The line-up is the mean of 10 stacks in r²SCAN, and the insulator's edges are the median of 6 vibrating cells in dielectric-dependent PBE0. All were quenched with the learned potential PET-MAD. The channel's edges are HSE06's, with spin–orbit coupling. The code is our DFT code, but for the channel's lattice and spin–orbit shift and the permittivity, which are VASP's. The interfaces are abrupt, with no interlayer. A stack has a gap if r²SCAN gives it over 0.3 eV at its one k-point. The others are averaged in, and the barriers are unsound if they are the majority. The optical permittivity is from r²SCAN in VASP.", "check_against_measurements": {"summary": "Barriers for holes were compared with 18 photoemission values from three groups, mostly of simple oxides on GaN. A change of insulator within one group's values was 0.63 eV off, against 1.03 eV for predicting no change, but among the metal oxides alone it was hardly better than predicting no change. Barriers for electrons failed the same check (1.6 eV off, no better than no change), and oxynitrides, the interface's own dipole and the other properties are unchecked.", "properties": {"barrier for holes": {"bar": "missed, with an error in a change of 0.63 eV, where 0.5 was allowed and predicting no change gives 1.03", "least_change_taken_as_resolved": "0.65 eV"}}, "failed": {"barrier for electrons": "an error in a change of 1.63 eV, against a bar of 0.50 and 1.60 for predicting no change"}}, "known_limit": "Against 12 measured cases on GaN and SiC, ten of this method's conduction edges were within about 0.8 eV, as often high as low. MgO's was about 3 eV too low, and that of an oxide of Al and Ti 1.5 eV too high. So a change in the barrier for electrons between insulators was no better than predicting none.", "caveats": ["By our own rule, a cell is partly crystallised if its cations' strongest Bragg peak is over half a perfect crystal's. Glassy ones have 0.15 to 0.4 of it, and some lie between.", "The hybrid's gaps of these glasses can miss those of real films by about 2 eV either way. Silica's is 9.9 eV against a measured 8.9 (Afanas'ev and Stesmans, 2000), and MgO's barriers on GaN are 2.3 eV for holes and 0.1 for electrons, against a measured 1.2 and 2.8 (Supardan and colleagues, 2019)."], "against_photoemission": "This very pair wasn't compared. In the check's SiO₂ on 4H-SiC, the insulator's conduction edge over the channel's valence edge is 0.13 eV above one group's measured value, and the barrier for holes is 0.88 eV above one group's measured value. This design may miss by another amount.", "percent_of_stacks_with_a_gap": 100.0, "channel_gap_ev": 3.137, "values": {"electron_barrier_ev": 1.476, "hole_barrier_ev": 2.849, "insulator_gap_ev": 7.462, "density_g_cm3": 2.704, "optical_permittivity": 2.813}, "standard_errors_of_sampling": {"electron_barrier_ev": 0.158, "hole_barrier_ev": 0.167, "insulator_gap_ev": 0.111, "density_g_cm3": 0.018, "optical_permittivity": 0.021}, "partly_crystallised_but_counted_with_the_rest": {"stacks": "0 of 10", "cells_of_the_glass": "0 of 6"}, "definitions": "The barrier for holes is the channel's valence edge less the insulator's, and that for electrons is the insulator's conduction edge less the channel's. By our own rule, the glass's valence edge passes over one filled level for every 20 anions, which in oxides usually puts it 0.2 to 0.7 eV under the highest, and with nitrogen can put it further. Its conduction edge passes over up to as many empty levels that are spread over fewer than ten atoms.", "run_times": ["r²SCAN and HSE06 on the channel's crystal in our DFT code (8 atoms): 8 s on 16 vCPUs (Intel Xeon).", "melt, quench and vibrations of the glass with PET-MAD, 6 runs (110 atoms): 1,724 to 2,504 s each on 4 vCPUs (AMD EPYC).", "r²SCAN relaxation of the glass in our DFT code, 6 runs (110 atoms): 144 to 370 s each on 16 vCPUs (AMD EPYC, Intel Xeon).", "levels of the glass in our DFT code, once with HSE06 and twice with dielectric-dependent PBE0, 6 runs (110 atoms): 204 to 1,012 s each on 16 vCPUs (AMD EPYC).", "melt and quench of the insulator on the channel with PET-MAD, 10 runs (279 atoms): 654 to 3,065 s each on 16 vCPUs (AMD EPYC, Intel Xeon).", "r²SCAN relaxation of the stack in our DFT code, 10 runs (375 atoms): 153 to 298 s each on 16 vCPUs (AMD EPYC, Intel Xeon)."]}